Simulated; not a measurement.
{"title": "Further dissociation, on bare W(110): first W(CO)₆ dissociates at its bond to CO; and in this step the fragment gives CO to the face", "sort": "further dissociation", "process": "Steps of this sort occur in chemical vapour and atomic layer deposition. These molecules and this surface are one of many combinations that were calculated for comparison, and need not be a working process.", "equation": "W(CO)₅* → W(CO)₄* + CO*", "notation": "A star marks what is bound to the surface. CO is carbonyl.", "surface": "bare W(110), carrying the product of W(CO)₆ → W(CO)₅* + CO*. Its W atom is bonded to four W of the face's own", "molecules": ["W(CO)₆, hexacarbonyltungsten"], "series": [{"series": "on several surfaces: first W(CO)₆ dissociates at its bond to CO; and in this step the fragment gives CO to the face", "what_changes": "the surface", "here": "bare W(110)"}, {"series": "on bare W(110): first WL₆ dissociates at its bond to L; and in this step the fragment gives L to the face", "what_changes": "the ligand L", "here": "CO"}, {"series": "on bare W(110): W(CO)₆ loses one CO after another, the first as it arrives from the gas", "what_changes": "the number of ligands already lost", "here": 1}], "method": {"slab": "The slab was cut from the bulk crystal, with 4 atomic layers. The lowest 2 are held at the bulk's places. The cell has r²SCAN+rVV10's own lattice constants. For this record DFT relaxed all but the 32 held atoms of the slab's 77 (W₆₅C₆O₆), in a periodic cell of 10.95 by 10.95 Å at 109° (1.13 nm²) that is 25 Å high.", "dft": "Plane-wave PAW DFT in our DFT code, with a cutoff of 540 eV (around which the plane waves fade out), a 3×3 mesh of k-points centred on Γ, Gaussian smearing of 0.2 eV and a dipole correction. Structures were converged on r²SCAN+rVV10's own forces, to 0.03 eV/Å unless a doubt says otherwise, by our optimiser, in which a learned potential only chooses the next point. Each energy is then a single point with a search for lower electronic states, magnetic ones included. The values in rev-vdW-DF2 and RPBE are such single points on r²SCAN+rVV10's structures, and not those methods' own minima or saddles. RPBE has no dispersion term, so can put a state that dispersion binds, as it does a large adsorbed molecule, far too high.", "search": "Paths were searched with the potential PET-MAD (PET-MAD-S 1.6, learned from r²SCAN without spin), with D3(BJ) added. From 12 choices of reacting atoms it relaxed 191 poses with the bonds half made, tried to climb from 31 of them to saddles, and drove the bonds from 20 other starts, and found 15 paths, repeats included. The choices were of these sorts: towards a W atom bonded to one C and eleven W; towards a W atom bonded to two C and eleven W; towards a W atom bonded to one C, one O and ten W; towards a W atom bonded to one C and ten W. A second learned potential made 141 further searches for saddles. The path that is given began as the second potential's proposal. 4 of the lowest paths were then tried in DFT. The record gives one that runs downhill from the gas if there is one, and otherwise the lowest, preferring those without side reactions. Each saddle has a negative curvature in DFT, and was followed down on both sides. A lower path, or another reaction altogether, may exist.", "zero_point_terms": "They are harmonic, from the vibrations of 10 atoms at and around the reacting bonds, with all the others held. Each is for r²SCAN+rVV10's own states, and needn't suit a method whose value is between others.", "warnings": "The optimiser's points go through the program's interface for dynamics, which can warn of a trajectory's energy whenever the search jumps to an unrelated structure. A real change of electronic state at a given structure shows against its single point, and is then listed as a doubt."}, "known_errors": ["This sort of step hasn't been checked against measurements. Where 17 of our saddles' energies from the gas were set against experiments, mostly for small molecules on silicon and metals, r²SCAN+rVV10 was off by 0.38 eV on average (70% of their mean size), and too low in 16. On the same structures the error was 0.30 eV (55%) in rev-vdW-DF2, 0.28 eV (51%) in RPBE.", "In 97 random steps of this kind, searched with one potential, a second search with twice the tries found a path more than 0.1 eV lower, or one with no barrier, in 16, where barriers averaged 0.9 eV. Three slower ones hadn't ended, and neither search can find a mechanism that wasn't among its routes.", "On our structures, mostly of non-metals, VASP's single points repeated 133 of r²SCAN+rVV10's barriers to 0.008 eV on average (1% of their mean size), and 159 reaction energies to 0.012 eV (1%). A finer k-mesh moved such values by under 0.01 eV on average (under 1%), and by 0.17 eV at most.", "Energies are electronic ones, extrapolated to no smearing, with no zero-point, thermal or entropy terms and no spin–orbit coupling. They hold for this slab and coverage, and the slab's size wasn't varied for this case."], "reacting_bonds": {"site_and_mechanism": "towards a W atom bonded to two C and eleven W", "bonds_to_break": ["W65–C68"]}, "outcome": "Two saddles were found on the path.", "values": [{"quantity": "barrier", "definition": "The energy of saddle 2 less that of the path's start. It's the path's largest rise from a minimum to a later saddle. In RPBE, another of the path's saddles or minima gives a larger value, which is the one given.", "eV": {"r²SCAN+rVV10": 0.28, "rev-vdW-DF2": 0.26, "RPBE": 0.15}, "agreement": "The slab's 2 methods with dispersion span 0.02 eV, or 7% of r²SCAN+rVV10's value.", "zero_point_term_to_add_eV": {"r²SCAN+rVV10": 0.0}}, {"quantity": "reverse barrier", "definition": "The energy of saddle 2 less that of the path's end. It's the largest such rise on the way back from the path's end.", "eV": {"r²SCAN+rVV10": 0.01, "rev-vdW-DF2": 0.02, "RPBE": 0.05}, "agreement": "The slab's 2 methods with dispersion span 0.01 eV.", "zero_point_term_to_add_eV": {"r²SCAN+rVV10": -0.01}}, {"quantity": "reaction energy", "definition": "The energy of the path's end less that of the surface before the step. It's negative where the step releases energy. The product is the minimum in which this path ends, and may not be the lowest.", "eV": {"r²SCAN+rVV10": 0.21, "rev-vdW-DF2": 0.23, "RPBE": 0.1}, "agreement": "The slab's 2 methods with dispersion agree on the sign, and span 0.02 eV, or 10% of r²SCAN+rVV10's value. RPBE, without dispersion, has the same sign as r²SCAN+rVV10.", "zero_point_term_to_add_eV": {"r²SCAN+rVV10": 0.01}}, {"quantity": "reaction energy to the lowest product found", "definition": "The same equation's energy, to the lowest product of a separate search over sites and conformers, which a learned potential proposed and DFT relaxed. No path to that product was calculated. This case's series take this value. Its route or site, before it relaxed: towards a W atom bonded to one C and ten W. In it W65 is bonded to C76, C68, C72, C74, W53, W52, W49 and W56; C70 is bonded to O71 and W55.", "eV": {"r²SCAN+rVV10": -0.33, "rev-vdW-DF2": -0.23, "RPBE": -0.16}, "agreement": "The slab's 2 methods with dispersion agree on the sign, and span 0.10 eV, or 30% of r²SCAN+rVV10's value. RPBE, without dispersion, has the same sign as r²SCAN+rVV10."}], "rate_constants": {"about": "log₁₀ of rates in s⁻¹ over one saddle at one site, by harmonic transition-state theory. Each takes its method's energies, and r²SCAN+rVV10's quantum vibrations of the atoms that the zero-point terms cover, with those under 50 cm⁻¹ raised to that. The spread is that of the methods with dispersion. It isn't the whole error, since tunnelling, other paths, anharmonic motion and the other atoms' entropy are left out. None is given where a barrier is too low for the theory, or from a molecule that the method binds by under 3kT. They haven't been checked against measurements, and aren't rates of growth or etching.", "tables": [{"of": "From the path's start over saddle 2. In RPBE another saddle or minimum gives a larger rise, so there the step is probably slower.", "rates": [{"celsius": 100, "log10_per_second": {"r²SCAN+rVV10": 9.0, "rev-vdW-DF2": 9.3, "RPBE": 11.4}, "spread_in_decades": 0.3}, {"celsius": 200, "log10_per_second": {"r²SCAN+rVV10": 9.9, "rev-vdW-DF2": 10.1, "RPBE": 11.8}, "spread_in_decades": 0.2}, {"celsius": 300, "log10_per_second": {"r²SCAN+rVV10": 10.4, "rev-vdW-DF2": 10.6, "RPBE": 12.0}, "spread_in_decades": 0.2}, {"celsius": 400, "log10_per_second": {"r²SCAN+rVV10": 10.8, "rev-vdW-DF2": 10.9, "RPBE": 12.1}, "spread_in_decades": 0.1}]}]}, "states": {"about": "All of these are r²SCAN+rVV10's, unless a key names another method. An atom's number is its place in the cell, and a bonded neighbour is any atom within about 1.3 times the sum of the covalent radii, which at a saddle can be a mere contact. Energies count from the surface before the step, with any arriving gas far away. An imaginary wavenumber is from DFT's curvature along a direction that the optimiser's model gave, so its size is a lower limit. Stiff vibrations are the harmonic ones above 1300 cm⁻¹, of the atoms around the reacting bonds alone. A d band's centre is taken from 10 eV below the Fermi level to 5 eV above. The dipole is the whole cell's, and is positive where its positive end is on top.", "in_order": [{"state": "the surface before the step", "is": "a minimum", "energy_eV": 0.0, "lengths_Å": {"W65–C68": 2.39}, "stiff_vibrations_per_cm": [1587, 1619], "bonded_neighbours_Å": {"W65": "C76 2.03, C70 2.05, C74 2.09, C72 2.22, C68 2.39, W53 2.63, W52 2.71, W49 2.93, W56 3.17", "C68": "O69 1.41, W56 2.08, W53 2.17, W57 2.34, W65 2.39"}, "bader_charges_e": {"W65": 1.32, "C68": -0.46}, "work_function_eV": 5.33, "d_band_centres_from_the_fermi_level_eV": {"W65": -1.01}, "dipole_e_Å": -0.16}, {"state": "the path's start", "is": "a minimum", "energy_eV": -0.05, "lengths_Å": {"W65–C68": 2.17}, "stiff_vibrations_per_cm": [1592, 1624], "bonded_neighbours_Å": {"W65": "C76 2.03, C70 2.04, C74 2.13, C68 2.17, C72 2.24, W53 2.65, W52 2.73, W49 2.94, W56 3.16", "C68": "O69 1.38, W53 2.12, W65 2.17, W56 2.18, W57 2.48"}, "bader_charges_e": {"W65": 1.35, "C68": -0.4}, "work_function_eV": 5.21, "dipole_e_Å": -0.08, "other_bonds_since_the_reactants": "W56–O69 formed"}, {"state": "saddle 1", "is": "a saddle", "energy_eV": 0.0, "lengths_Å": {"W65–C68": 2.28}, "imaginary_wavenumber_per_cm": 79, "stiff_vibrations_per_cm": [1590, 1621], "bonded_neighbours_Å": {"W65": "C76 2.03, C70 2.05, C74 2.11, C72 2.23, C68 2.28, W53 2.64, W52 2.71, W49 2.95, W56 3.16", "C68": "O69 1.40, W56 2.12, W53 2.14, W65 2.28, W57 2.38"}, "bader_charges_e": {"W65": 1.33, "C68": -0.45}, "work_function_eV": 5.29, "dipole_e_Å": -0.13}, {"state": "intermediate 1", "is": "a minimum", "energy_eV": 0.0, "lengths_Å": {"W65–C68": 2.38}}, {"state": "saddle 2", "is": "a saddle", "energy_eV": 0.22, "lengths_Å": {"W65–C68": 3.27}, "imaginary_wavenumber_per_cm": 56, "stiff_vibrations_per_cm": [1305, 1570, 1609], "bonded_neighbours_Å": {"W65": "C74 2.01, C76 2.02, C70 2.05, C72 2.15, W53 2.72, W52 2.73, W49 2.86, W56 3.33", "C68": "O69 1.29, W56 1.98, W57 2.26, W60 2.41"}, "bader_charges_e": {"W65": 1.22, "C68": -0.09}, "work_function_eV": 5.3, "dipole_e_Å": -0.14, "other_bonds_since_the_reactants": "W60–C68 formed, and W53–C68 parted"}, {"state": "the path's end", "is": "a minimum", "energy_eV": 0.21, "lengths_Å": {"W65–C68": 3.45}, "stiff_vibrations_per_cm": [1420, 1568, 1610], "bonded_neighbours_Å": {"W65": "C74 2.01, C76 2.02, C70 2.05, C72 2.13, W52 2.73, W53 2.74, W49 2.87, W56 3.31", "C68": "O69 1.26, W56 1.96, W57 2.33, W60 2.34"}, "bader_charges_e": {"W65": 1.22, "C68": 0.04}, "work_function_eV": 5.28, "dipole_e_Å": -0.13, "other_bonds_since_the_reactants": "W60–C68 formed, and W53–C68 parted"}]}, "structures": {"about": "Positions in Å of the reacting groups and the atoms that hold them, with the vacuum along +z. The slab is periodic in its plane, so two bonded atoms may be printed a cell apart. The minima and saddles are r²SCAN+rVV10's.", "the path's start": "W53 6.44 5.33 12.71; W56 7.24 2.56 12.70; W57 9.13 5.21 12.71; W60 10.04 2.58 12.69; W65 5.33 4.04 14.74; C68 7.42 4.16 14.17; O69 8.69 3.63 14.24", "saddle 1": "W53 6.45 5.30 12.72; W56 7.22 2.53 12.65; W57 9.12 5.20 12.73; W60 10.03 2.60 12.74; W65 5.35 4.01 14.73; C68 7.53 4.06 14.10; O69 8.90 3.92 14.38", "saddle 2": "W53 6.49 5.25 12.75; W56 7.25 2.57 12.71; W57 9.13 5.24 12.69; W60 10.05 2.61 12.73; W65 5.15 4.07 14.79; C68 8.29 3.62 14.03; O69 9.41 3.99 14.55", "the path's end": "W53 6.44 5.27 12.72; W56 7.27 2.62 12.75; W57 9.12 5.21 12.70; W60 10.09 2.58 12.69; W65 5.12 4.08 14.80; C68 8.43 3.46 14.09; O69 9.46 3.97 14.62"}, "run_times": ["search for the lowest product with the learned potential PET-MAD and D3(BJ), 2 runs (77 atoms): 195 to 255 s each on 16 vCPUs (AMD EPYC).", "first guesses at the step's saddles with the learned potential PET-MAD and D3(BJ), 2 runs (77 atoms): 166 to 247 s each on 16 vCPUs (AMD EPYC, Intel Xeon).", "relaxations with a learned potential, and not DFT, 2 runs (77 atoms): 27 to 71 s each on one shared H100.", "checks of the proposed structures with the learned potential PET-MAD and D3(BJ), 3 runs (77 atoms): 13 to 67 s each on 8 vCPUs (AMD EPYC, Intel Xeon).", "r²SCAN+rVV10 relaxation in our DFT code, with the learned potential PET-MAD choosing the steps, 10 runs (64 to 77 atoms): 88 to 1,450 s each on 16 vCPUs (AMD EPYC, Intel Xeon).", "r²SCAN+rVV10 single point in our DFT code, with a search for lower electronic states, 15 runs (64 to 77 atoms): 462 to 2,317 s each on 16 vCPUs (AMD EPYC, Intel Xeon).", "r²SCAN+rVV10 relaxation of a molecule in our DFT code, with the learned potential PET-MAD choosing the steps, 2 runs (13 atoms): 105 to 215 s each on 8 vCPUs (AMD EPYC).", "r²SCAN+rVV10 single point of a molecule in our DFT code, with a search for lower electronic states (13 atoms): 50 s on 8 vCPUs (AMD EPYC).", "search for the step's paths with the learned potential PET-MAD and D3(BJ) (77 atoms): 2,589 s on 16 vCPUs (AMD EPYC).", "searches for saddles and their ends with a learned potential, and not DFT, 3 runs (77 atoms): 7 to 68 s each on one shared H100.", "turning groups about their bonds, with no energies: 3 s on 4 vCPUs (Intel Xeon).", "r²SCAN+rVV10 search for saddles and their ends in our DFT code, with the learned potential PET-MAD choosing the steps (77 atoms): 11,769 s on 16 vCPUs (AMD EPYC).", "rev-vdW-DF2 single point in our DFT code, with a search for lower electronic states, 2 runs (77 atoms): 375 to 1,135 s each on 16 vCPUs (AMD EPYC, Intel Xeon).", "RPBE single point in our DFT code, with a search for lower electronic states, 2 runs (77 atoms): 375 to 2,891 s each on 16 vCPUs (AMD EPYC, Intel Xeon).", "rev-vdW-DF2 single points on 4 structures in our DFT code, with a search for lower electronic states (77 atoms): 1,477 s on 16 vCPUs (AMD EPYC).", "RPBE single points on 4 structures in our DFT code, with a search for lower electronic states (77 atoms): 1,078 s on 16 vCPUs (AMD EPYC).", "r²SCAN+rVV10 force constants by finite differences in our DFT code, 5 runs (77 atoms): 2,154 to 7,056 s each on 16 vCPUs (AMD EPYC, Intel Xeon)."]}